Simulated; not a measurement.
{"formula": "CsPbBr3", "space_group": "Pnma", "property": "the elastic constants, and the bulk, shear and Young's moduli", "method": {"name": "small strains, starting from the crystal as relaxed in rev-vdW-DF2", "program": "VASP 6.6.1", "run_in": "rev-vdW-DF2", "as_run": ["VASP strained the relaxed crystal, in rev-vdW-DF2."], "by_quantity": ["bulk modulus: rev-vdW-DF2, Hill's mean"], "in_general": "The cell is strained slightly along each independent direction, its atoms are relaxed, and the elastic constants are read from the stresses, in the ground state's own method and magnetic order. The moduli are Hill's means for a dense polycrystal at 0 K. They say how a perfect crystal gives at first, and nothing of when it yields or breaks. Our DFT code, VASP or ABINIT gives the forces and stresses, and our own scripts fit the constants to them. Outside our DFT code they also relax the atoms, and they correct VASP's stress for its cutoff."}, "notes": ["VASP strained the relaxed crystal, in rev-vdW-DF2."], "caution": "Some of these results are doubtful; see the notes after them.", "structure": {"cell": {"a": 8.51, "b": 11.783, "c": 7.893}, "sites": [["Cs", "4c", 0.0767, 0.25, 0.4723], ["Pb", "4a", 0, 0, 0], ["Br", "4c", 0.4937, 0.25, 0.5745], ["Br", "8d", 0.1943, 0.5385, 0.6857]], "relaxed_in": "rev-vdW-DF2", "starting_structure": "a measured one from the Crystallography Open Database"}, "values": {"bulk_modulus_in_GPa": 18, "shear_modulus_in_GPa": 7, "Young's_modulus_in_GPa": 17}, "notes_on_the_results": {"notes": ["Elastic constants in GPa (atoms relaxed under strains of about 1%, x along a and y in the plane of a and b): C₁₁ = 30.5, C₁₂ = 12.8, C₁₃ = 17.1, C₂₂ = 37.2, C₂₃ = 13.4, C₃₃ = 16.7, C₄₄ = 5.8, C₅₅ = 11.8, C₆₆ = 7.3.", "A polycrystal, by Hill's mean: bulk modulus 17.6 GPa, shear modulus 6.5 GPa, Young's modulus 17.5 GPa, Poisson's ratio 0.33. The crystal is so anisotropic that the mean is only a rough guide, since Reuss's and Voigt's bounds put the shear modulus between 5.4 and 7.7 GPa."]}, "run_times": {"this_calculation": ["The learned potential PET-OMat, finite-difference Hessian to precondition DFT's relaxation, 7 runs (20 atoms): 9 to 11 s each on 4 vCPUs (AMD EPYC), summing to 74 s.", "VASP, rev-vdW-DF2 relaxation in a fixed cell for the elastic constants, 7 runs (20 atoms, 24 k-points): from 4.5 min to 9.1 min (both of those: 2 steps) on 32 vCPUs, summing to 41 min.", "Together these used 22 vCPU-hours."]}}